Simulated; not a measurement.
{"formula": "MgPt5Ge", "space_group": "P4/mmm", "property": "optical response and colour of a metal", "method": {"name": "r²SCAN", "program": "dft", "known_error": "In our tests on 21 metals, its reflectance near 633 nm missed the measured one by 4 percentage points in the median, but by 19 to 28 in copper, TiN and AuAl₂, and in an earlier test by 38 in VN."}, "notes": ["The spectrum is that of independent particles, without local fields or spin–orbit coupling. The free electrons' damping isn't calculated, but taken as 0.1 eV. The transitions between bands are smeared by 0.1 eV, and their lifetimes, which would smooth peaks and dips, are left out.", "A reflectance is a flat surface's at normal incidence, and the colour is that of its mirror reflection in daylight. They and ε are means over polarisations. The film is free-standing and has that mean ε, and the sunlight is AM1.5G. The sphere is far smaller than the wavelength, and a value for a range is a mean over photon energy. The dip is the lowest clear local minimum from 390 to 750 nm, and its place is only rough.", "The lowest plasmon is taken as the first energy at which ε₁ rises through zero with an ε₂ under 2, or under 5 if that zero is sharp. The strongest peak of energy loss can lie far higher. Over 8 eV ε₁ often grazes zero, so the plasmon can be many eV wide, and another zero could have counted. Its energy hasn't been tested against measurement."], "structure": {"cell": {"a": 3.93, "c": 7.179}, "sites": [["Mg", "1a", 0, 0, 0], ["Pt", "1c", 0.5, 0.5, 0], ["Pt", "4i", 0, 0.5, 0.2798], ["Ge", "1d", 0.5, 0.5, 0.5]], "relaxed_in": "r²SCAN", "starting_structure": "a calculated one from the Alexandria database"}, "values": {"unscreened_plasma_energy_of_free_electrons_eV": 5.22, "least_unscreened_plasma_energy_over_polarisations_eV": 4.98, "polarisation_of_plasmon_and_onset": "none, as they are those of the mean ε", "lowest_plasmon_eV": 20.34, "interband_onset_eV": null, "reflectance_percent": {"450 nm": 65, "550 nm": 61, "633 nm": 59, "650 nm": 60}, "permittivity_at_633_nm": {"ε1": -2.6, "ε2": 26}, "dip_in_reflectance": {"wavelength_nm": 610, "reflectance_percent": 58}, "interband_ε2": {"0.5 eV": 34, "0.75 eV": 41, "1 eV": 30, "1.25 eV": 28, "1.5 eV": 37, "2 eV": 25, "3 eV": 15, "5 eV": 6.1}, "plasmonic_quality_−ε1/ε2_at_633_nm": 0.1, "colour_CIELAB": {"L*": 82, "a*": -1, "b*": -3, "C*": 3}, "sunlight_absorbed_by_an_opaque_piece_percent": 36, "daylight_through_a_10_nm_film_percent": 15, "width_of_hyperbolic_range_eV": 0.0, "absorption_of_a_small_sphere_in_water_um2_per_um3": {"400 to 700 nm": 12, "700 to 1350 nm": 4.2}, "mean_interband_ε2_from_800_to_2500_nm": 34}, "ground_state": {"method": "r²SCAN", "program": "dft", "energy_above_hull_meV_per_atom": 0, "magnetic_order": "none"}, "notes_on_the_results": {"notes": ["The DFT code found the electrons' ground state again for the spectrum, with its own PAW datasets, at the structure that an earlier build had relaxed. The spectrum's ε₁ includes, at each photon energy, the part from the empty bands above those that are summed, and from the atoms' cores where their datasets allow that.", "The free electrons' plasma energy is 5.22 eV (5.3 across c and 5.0 along c). The mean ε₁ first rises through zero at 1.18 eV, but with an ε₂ of 28 that is too damped to count as a plasmon. The lowest zero that is sharp, or has little loss, is the plasmon at 20.34 eV.", "Up to 8 eV, the mean ε₂ of the transitions between bands has a local peak of 39 at 1.6 eV. It is already over 1 at 0.3 eV, the lowest energy that is looked at, so no onset is given. A clear window, in which it stays under 1 just above the plasmon, is looked for only where the plasmon lies under 5 eV.", "At 633 nm, depending on the polarisation, it reflects 56% across c and 65% along c, a contrast of 9 points.", "The absorption of a small sphere of it in water has no strong, clear peak between 0.5 and 5 eV, but rises to 77 μm² per μm³ by 5 eV. The sphere's plasmon needs ε₁ near −3.5 and a small ε₂.", "From 5.62 eV to 7.23 eV, ε₁ is negative for one polarisation and positive for another, and that is the widest of several such stretches. But to count as hyperbolic it has to be larger in size than ε₂ in both, and no such range is 0.05 eV wide. Within that stretch it comes nearest at 7.04 eV, where ε is −0.62 + 4.9i across c and 0.70 + 5.7i along c.", "ε₁ only grazes zero at the plasmon of 20.34 eV, so a small change in ε₁ would remove that crossing. From 20.06 eV, where it turns negative, up to the plasmon, it stays within 0.04 of zero. At energies just above the plasmon it stays under 0.04, and it turns negative again at 20.61 eV. Its widest positive stretch after that is from 21.24 eV to the spectrum's end, at 24.00 eV."]}, "run_times": {"this_property": ["r²SCAN single point with independent-particle optics (7 atoms, 512 k-points, 60 empty bands, k·p interpolation between the k-points): 58 s on 16 vCPUs (Intel Xeon)."]}}